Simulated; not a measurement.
{"formula": "GdAtBr2", "space_group": "C2/m", "property": "one free layer's structure and bands, and the energy to peel it off the crystal", "method": {"name": "r²SCAN+rVV10, with HSE06 for the gap that is marked so", "program": "dft", "known_error": "Layers with moments or a Hubbard U are all but untested against measurement, and in our tests of r²SCAN+rVV10 on others its exfoliation energies lay within the wide scatter of measurements for three crystals and 35% under the one measurement for a fourth, the gaps of 11 monolayers were on average a fifth narrower than tunnelling spectra give on a substrate (which itself narrows them), and the ionisation energies of three dichalcogenides were within 0.15 eV of the usual values on a substrate, so that with the narrow gaps their affinities came out 0.4 to 0.6 eV too large, while wide-gap BN's ionisation energy was 1.5 eV too small. Those tests were all without HSE06."}, "notes": ["Here k is in the reciprocal vectors of the layer's cell.", "The layer's other figures leave out spin–orbit coupling.", "The free layer keeps the order of spins that it has within the crystal, and no other was tried.", "The shortest contact between the crystal's layers is Br–Br.", "The layer was relaxed with about 14 Å of vacuum between its images, keeping its symmetry, and wasn't tested for distortions or unstable vibrations. Its cell is converged to about 0.3% by its stress, with any steps made between relaxations in fixed cells.", "The space group and the ground state are the bulk crystal's, as are the sizes of the errors in the later notes, though their warnings about the method hold for the layer too.", "The remaining notes are on the crystal's structure and ground state.", "Nearly all the compounds of At from which the hull is built are copies of like elements' compounds, so a missing competing phase is likelier than usual.", "Spin–orbit coupling, left out unless a result names it, is strong in At. In our r²SCAN tests it raised four astatides' formation energies by 0.2 eV per At atom, lowered KAtF₄'s by as much, and narrowed the astatides' gaps by up to 0.9 eV.", "The gap of a halide in r²SCAN+rVV10 is typically 25 to 35% too narrow, by our tests.", "With spin–orbit coupling a gap in r²SCAN+rVV10 is usually too narrow, so it needn't be nearer the real one than the gap without.", "r²SCAN+rVV10 can choose the wrong magnetic order, or give one to a crystal that really has none."], "caution": "Some of these results are doubtful; see the notes after them.", "structure": {"free_layer": {"layer_group_in_its_standard_setting": "c2/m11", "cell": {"a": 7.153, "b": 7.492, "gamma": 118.52}, "columns": ["element", "x", "y", "height_Å", "moment_within_its_sphere_μB"], "atoms": [["Gd", 0.1687, 0.3374, 0.0, 6.98], ["Gd", 0.8313, 0.6626, 0.0, -6.98], ["At", 0.8298, 0.0, -1.859, 0.0], ["At", 0.1702, 0.0, 1.859, 0.0], ["Br", 0.1421, 0.6356, -1.604, 0.0], ["Br", 0.5065, 0.3644, -1.604, 0.0], ["Br", 0.4935, 0.6356, 1.604, 0.0], ["Br", 0.8579, 0.3644, 1.604, 0.0]], "relaxed_in": "r²SCAN+rVV10"}, "bulk_crystal": {"cell": {"a": 7.117, "b": 13.249, "c": 6.873, "beta": 104.04}, "sites": [["Gd", "4g", 0, 0.168, 0], ["At", "4i", 0.2332, 0, 0.2794], ["Br", "8j", 0.2685, 0.1831, 0.7593]], "relaxed_in": "r²SCAN+rVV10", "starting_structure": "a guess, made by putting other elements into another crystal's structure, with its cell estimated from like compounds, by learned potentials and a fit to DFT's volumes"}}, "values": {"exfoliation_energy_meV_per_Å2": 10.7, "exfoliation_energy_meV_per_atom": 63, "layer_band_gap_eV": 2.82, "layer_gap_is_direct": true, "layer_valence_top_at": "k = (0.5, 0)", "layer_conduction_bottom_at": "k = (0.5, 0)", "layer_band_gap_hse06_eV": 4.15, "layer_band_gap_with_spin_orbit_eV": 2.19, "layer_ionisation_energy_eV": 6.93, "layer_electron_affinity_eV": 4.1, "layer_magnetic_order": "antiferromagnetic", "layer_thickness_between_outermost_nuclei_Å": 3.72, "layer_strain_when_freed_percent": {"least": -0.6, "greatest": 0.5}, "layer_spacing_in_the_crystal_Å": 6.67, "shortest_contact_between_layers_Å": 3.93}, "ground_state": {"method": "r²SCAN+rVV10", "program": "dft", "energy_above_hull_meV_per_atom": 23, "magnetic_order": "antiferromagnetic"}, "notes_on_the_results": {"notes": ["Where the edges lie is less sure than the gap, since other valleys may come close.", "In HSE06, by the DFT code, at the same positions and without spin–orbit coupling, the layer's gap is 4.15 eV. The crystal's gap in HSE06 is 3.76 eV.", "In the DFT code's r²SCAN+rVV10, the layer's gap is 2.19 eV with spin–orbit coupling and 2.82 eV without. The run with the coupling was started with the spins along the layer's normal."]}, "run_times": {"this_property": ["r²SCAN+rVV10 single point, 5 runs (8 atoms, spin-polarised): from 4.2 min (4×4×4 k-mesh) to 5.9 min (16 k-points, cell with vacuum) on 4 vCPUs (Intel Xeon), summing to 25 min.", "r²SCAN+rVV10 single point, 5 runs (8 atoms, 4×4×4 k-mesh, spin-polarised): 34 to 96 s each on 16 vCPUs, summing to 4.7 min.", "r²SCAN+rVV10 relaxation in a fixed cell, 4 runs (8 atoms, 16 k-points, spin-polarised, cell with vacuum): from 83 s (3 steps) to 3.7 min (4 steps) on 16 vCPUs, summing to 11 min.", "r²SCAN+rVV10 single point with band energies, 5 runs (8 atoms, spin-polarised, cell with vacuum): from 59 s to 2.6 min (both of those: 16 k-points, bands at 33 k-points) on 16 vCPUs, summing to 9.6 min.", "HSE06 single point with band energies (8 atoms, 12 k-points, bands at 3 k-points, spin-polarised, cell with vacuum): 48 s on 32 vCPUs (Intel Xeon).", "HSE06 single point with band energies, 2 runs (8 atoms, 3×3×3 k-mesh, spin-polarised): 74 s (bands at 1 k-point) and 2.1 min (bands at 5 k-points) on 16 vCPUs (Intel Xeon).", "r²SCAN+rVV10+SOC single point with band energies, 2 runs (8 atoms, 9 k-points, cell with vacuum): 95 s (bands at 10 k-points) and 55 min (with a search for the band edges over many further k-points) on 16 vCPUs.", "Together these used 25 vCPU-hours."]}}